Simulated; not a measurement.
{"formula": "Cs2AgInCl6", "space_group": "Fm-3m", "property": "relaxed structure and ground state", "method": {"name": "RPBE", "program": "dft", "in_general": "The crystal is relaxed with density functional theory in a plane-wave PAW code, using RPBE, a GGA functional, with spin. DFT starts from a learned potential's guess (PET-MAD or PET-OMat) where that lies near the starting structure, and from the starting structure too where the guess goes far. A few collinear magnetic orders are tried wherever a moment survives, and the relaxation keeps the starting symmetry unless such an order lowers it. All this is at 0 K, for perfectly ordered crystals, without zero-point energy, spin–orbit coupling, a Hubbard U or long-range dispersion forces."}, "structure": {"cell": {"a": 10.987}, "sites": [["Cs", "8c", 0.25, 0.25, 0.25], ["Ag", "4a", 0, 0, 0], ["In", "4b", 0.5, 0.5, 0.5], ["Cl", "24e", 0.2631, 0, 0]], "relaxed_in": "RPBE", "starting_structure": "a measured one from the Crystallography Open Database", "before_relaxation": {"space_group": "Fm-3m", "cell": {"a": 10.469}, "sites": [["Cs", "8c", 0.25, 0.25, 0.25], ["Ag", "4a", 0, 0, 0], ["In", "4b", 0.5, 0.5, 0.5], ["Cl", "24e", 0.2602, 0, 0]]}}, "values": {"volume_Å3_per_atom": 33.16, "density_g_per_cm3": 3.51, "formation_energy_eV_per_atom": -1.362, "band_gap_eV": 1.36, "least_direct_gap_eV": 1.36, "magnetic_order": "none"}, "measured": ["Measured at 213 K: a = 10.469 Å (Tran et al., Materials Horizons, 2017; COD 1546186). The relaxed volume is 15.6% larger. In the measured cell, the relaxed fractional coordinates put every atom within 0.03 Å of its measured place."], "notes_on_the_results": {"notes": ["Relaxed Cs₂AgInCl₆: space group Fm-3m, 10 atoms in the primitive cell, 33.16 Å³ per atom, 3.51 g/cm³", "Neighbours: Cs has 12 Cl at 3.89 Å [CsCl₁₂ cuboctahedron]. Ag has 6 Cl at 2.89 Å [AgCl₆ octahedron]. In has 6 Cl at 2.60 Å [InCl₆ octahedron]. Cl has 1 In at 2.60 Å, 1 Ag at 2.89 Å (In–Cl–Ag 180°) and 4 Cs at 3.89 Å.", "Formation energy: −1.362 eV per atom, from bcc Cs (space group Im-3m), fcc Ag (space group Fm-3m), tetragonal In (space group I4/mmm) and Cl₂ molecules.", "Magnetism: no moments survive from a start with parallel spins.", "Band gap (RPBE): 1.36 eV, direct, at Γ."]}, "run_times": {"this_calculation": ["RPBE single point, 2 runs (10 atoms): 6 s (3×3×3 k-mesh, spin-polarised) and 8 s (5×5×5 k-mesh) on 4 vCPUs (Intel Xeon).", "RPBE relaxation (10 atoms, 3×3×3 k-mesh, 5 steps): 8 s on 4 vCPUs (Intel Xeon).", "RPBE single point with band energies, 2 runs (10 atoms, 3×3×3 k-mesh): 5 s (bands at 2 k-points) and 15 s (bands at 20 k-points) on 4 vCPUs (Intel Xeon).", "Together these used 2.8 vCPU-minutes."]}}